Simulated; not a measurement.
{"formula": "Ti2Pt2GeSi", "space_group": "Pm", "property": "Bader charges", "method": {"name": "r²SCAN, with Bader's analysis of the density", "program": "our DFT code", "known_error": "In our tests on over 100 crystals, our DFT code's and VASP's mean charges of an element differed by 0.01 e in the median, and by about 0.3 e at most, in perchlorates, where our DFT code's match a calculation with all the electrons."}, "notes": ["Sites are numbered by element in the order of the structure's list, and are given only where an element's atoms differ by 0.05 e or more.", "A Bader charge is not an oxidation state: in a salt it's usually smaller, and in an alloy it also counts how the atoms share the space.", "Our own script averages the atoms' charges, and gives any maximum of the density on a bond between two like atoms of a non-metal or metalloid to those atoms.", "The values leave out spin–orbit coupling.", "The remaining notes are on the crystal's structure and ground state.", "In an intermetallic compound, boride, carbide or silicide of a transition metal, the gap in r²SCAN can be too wide as well as too narrow.", "With spin–orbit coupling a gap in r²SCAN is usually too narrow, so it needn't be nearer the real one than the gap without."], "caution": "The crystal's structure or ground state is in some doubt; see the notes after the results.", "structure": {"cell": {"a": 10.231, "b": 4.175, "c": 10.234, "beta": 109.45}, "sites": [["Ti", "1a", 0, 0, 0], ["Ti", "1a", 0.2484, 0, 0.7461], ["Ti", "1a", 0.4968, 0, 0.4967], ["Ti", "1a", 0.7458, 0, 0.2471], ["Ti", "1b", 0.1223, 0.5, 0.3737], ["Ti", "1b", 0.3727, 0.5, 0.1227], ["Ti", "1b", 0.6248, 0.5, 0.8726], ["Ti", "1b", 0.8713, 0.5, 0.6212], ["Pt", "1a", 0.2509, 0, 0.4972], ["Pt", "1a", 0.4959, 0, 0.2503], ["Pt", "1a", 0.7533, 0, 0.002], ["Pt", "1a", 0.9977, 0, 0.7474], ["Pt", "1b", 0.1239, 0.5, 0.1284], ["Pt", "1b", 0.3741, 0.5, 0.8676], ["Pt", "1b", 0.6187, 0.5, 0.6184], ["Pt", "1b", 0.867, 0.5, 0.3682], ["Ge", "1a", 0.4987, 0, 0.9977], ["Ge", "1a", 0.7474, 0, 0.7476], ["Ge", "1a", 0.997, 0, 0.4964], ["Ge", "1b", 0.1239, 0.5, 0.874], ["Si", "1a", 0.2478, 0, 0.2486], ["Si", "1b", 0.3728, 0.5, 0.6213], ["Si", "1b", 0.6209, 0.5, 0.3717], ["Si", "1b", 0.8737, 0.5, 0.1236]], "relaxed_in": "r²SCAN", "starting_structure": "a calculated one from the Open Quantum Materials Database"}, "values": {"mean_charges_e": {"Ti": 1.59, "Pt": -1.79, "Ge": 0.02, "Si": 0.38}, "charges_of_unlike_sites_e": {"Pt1": -1.86, "Pt2": -1.86, "Pt3": -1.79, "Pt4": -1.64, "Pt5": -1.86, "Pt6": -1.72, "Pt7": -1.79, "Pt8": -1.79}, "mean_basin_volumes_Å3": {"Ti": 10.1, "Pt": 24.6, "Ge": 17.9, "Si": 15.7}}, "ground_state": {"method": "r²SCAN", "program": "our DFT code", "energy_above_hull_meV_per_atom": 5, "magnetic_order": "none"}, "notes_on_the_results": {"notes": ["The remaining notes are on the crystal's structure and ground state.", "The ground state's band edges weren't searched for again with spin–orbit coupling, so its gap with that may be too wide."]}, "run_times": {"this_property": ["Our DFT code, r²SCAN single point with Bader charges (24 atoms, 100 k-points): 44 s on 16 vCPUs (AMD EPYC)."]}}